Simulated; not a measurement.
{"formula": "Ce2MnN3", "space_group": "Immm", "property": "magnetocrystalline anisotropy and orbital moments", "method": {"name": "r²SCAN with spin–orbit coupling, by second variation with a local stand-in for r²SCAN's exchange–correlation kernel in the spins' response", "program": "dft", "known_error": "Our tests hardly cover such a crystal, and so don't give its error."}, "notes": ["None of the figures below is given as a value, since its Ce has a 4f moment, which semilocal functionals spread into a band, so that in our tests on CeRh₃B₂ and CePd₂Al₃, of three such metals, PBE's easy direction was wrong.", "The finest k-mesh has 1,800 points, with 98 empty bands and a smearing of 0.1 eV.", "The remaining notes are on the crystal's structure and ground state.", "r²SCAN leaves the 4f electron of trivalent Ce at the Fermi level, which can make an insulator a metal. A partly filled 4f shell has several states in r²SCAN, and a calculation can end in one that is up to 0.1 eV per atom above the lowest.", "r²SCAN can give a metal moments that are too large, or that the real one lacks, and can choose the wrong order."], "structure": {"cell": {"a": 3.492, "b": 3.786, "c": 12.468}, "sites": [["Ce", "4i", 0, 0, 0.353], ["Mn", "2a", 0, 0, 0], ["N", "2d", 0.5, 0, 0.5], ["N", "4i", 0, 0, 0.1628]], "relaxed_in": "r²SCAN", "starting_structure": "a measured one from the Crystallography Open Database"}, "values": {"anisotropy_constant_MJ_per_m3": null}, "ground_state": {"method": "r²SCAN", "program": "dft", "energy_above_hull_meV_per_atom": 0, "magnetic_order": "antiferromagnetic"}, "notes_on_the_results": {"notes": ["Spin–orbit coupling is added to the collinear state by second variation. In r²SCAN the spin moments within atomic spheres are Ce ±0.40, Mn ±2.58 μB. The magnetic atoms are taken to be those of Mn.", "The easiest direction comes out as [0 1 −0.08]. Spins along [0 0.89 1] cost 0.94 meV per magnetic atom more, and along a, the hardest, 1.17. The barrier between the first two is K = 1.83 MJ/m³, to within about 0.14 from the k-points and their smearing. The order has less symmetry than the crystal, and this is for the domain whose spins are reversed by the shortest step along [1 1 −1] and kept by that along [111].", "Orbital moments within atomic spheres, in second variation, with the spins along [0 1 −0.08] and then along [0 0.89 1], and positive where parallel to the atom's spin: Ce −0.142 and −0.132; Mn 0.005 and 0.006 μB.", "In the calculated order, spins are parallel out to 3.49 Å, and opposed in all of the Mn–Mn pairs at 3.79 Å and in all at 5.15 Å. The real crystal's pattern can be another."]}, "run_times": {"this_property": ["r²SCAN single point with force-theorem magnetic anisotropy, 2 runs (12 atoms, 225 k-points, spin-polarised): 38 s and 2.3 min (1,800-point k-mesh for the non-self-consistent bands) on 16 vCPUs (AMD EPYC).", "pymatgen, Ewald sums of magnetic dipoles: 2 s on 4 vCPUs (AMD EPYC).", "Together these used 47 vCPU-minutes."]}}